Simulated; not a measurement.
{"material": "Al0.75Sc0.25N with La on 4.17% of the cation sites, stress-free", "series": ["Wurtzites with 2 La on cation sites, in a cell of 48 formula units, stress-free: the host changes", "Al0.75Sc0.25N with 2 X on cation sites, in a cell of 48 formula units, stress-free: the element X changes", "Al0.75Sc0.25N with n La on cation sites, in a cell of 48 formula units, stress-free: the number n changes"], "method": "Plane-wave PAW DFT in our DFT code, with static nuclei, in a neutral periodic cell of 48 formula units, Al34Sc12La2N48. Structures were searched with the learned potential PET-MAD, which also proposed the steps, and relaxed on r²SCAN+rVV10's forces at the k-point (¼, ¼, ¼). Values in r²SCAN, PBEsol and LDA are each relaxed again in that functional, on its own lattice, and HSE06's are single points on the r²SCAN+rVV10 structures. Energies, gaps and charges are taken on four k-points that include Γ, after a search for lower electronic states, which also tries spin in the main method, and in the others if the gap is narrow. A gap is between the last filled and the first empty level there, a defect's included. The smooth cutoff is centred at 570 eV, or 510 eV in HSE06. The cell's size and c/a are free, and it keeps its hexagonal shape. The cations are in one fixed quasi-random arrangement. Coordinations are Hoppe's effective ones, with their weighted bond lengths. The dopants' and vacancies' sites aren't searched again in the reversed state, so it can differ in energy. Uniform reversal is a climbing elastic band on which the columns of atoms along c are held in step. The atoms are otherwise free. A barrier is its top over the starting state. That top wasn't tested for a second unstable direction, so a lower way may lie beside it. The polarisation is half the charge that a reversal moves along c, by Berry phases. Those phases, and the images' and the reversed state's energies, are at (¼, ¼, ¼). The steepest slope is the field along c at which the band's own path would run downhill throughout. Nothing is relaxed in a field, so it only estimates the intrinsic coercive field. Real films switch by nuclei and moving walls, at lower fields. The free path holds no atoms, and its barrier depends on the cell's size. It was searched with PET-MAD, on which its way between the saddles rests. The other methods have only the saddle that is highest in the main one.", "known_errors": ["The checks against measurements give mean differences, for r²SCAN+rVV10 unless another method is named. Our marks were set beforehand. A value's is in brackets, and changes between compositions or stresses have to be within 50% of their size, with 80% going the right way.", "The polarisation, against the remanent one of AlScN, AlBN, AlYN, AlGdN, GaScN and ZnMgO films: 7% off on 15 values (mark 10%); the changes are 37% off; 6 of 6 go the right way. This met our marks.", "The steepest slope of a uniform reversal's energy against its polarisation, in stress-free cells, against alloy films' coercive fields: 4.0 times as large on 9 values (mark 50%). This missed our marks. In clamped AlScN it's 6 times. Films switch by nuclei and moving walls.", "That slope's relative changes, against those of coercive fields: the changes are 39% off; 12 of 14 go the right way. This met our marks.", "Barriers have no measured values. Other dopants weren't checked, nor the effects of vacancies.", "VASP's r²SCAN+rVV10 differs by 1% on 6 barriers (of 228 meV per formula unit on average).", "In undoped crystals, on 24 barriers (of 409 meV per formula unit on average), the differences from the RPA are 3% for r²SCAN+rVV10, 4% for r²SCAN, 8% for PBEsol, 4% for LDA and 2% for HSE06.", "The free path is searched twice, the second time harder, and the lower sound one is kept. ", "Our DFT code warns that the Berry phases' mesh is coarse, but 2×2×4 k-points changed 7 polarisations by 0.2% at most.", "Another quasi-random arrangement of the dopants changed 12 uniform barriers by 4% on average, and 19 meV per formula unit at most."], "starting_state": {"r²SCAN+rVV10": {"a_A": 3.252, "c_A": 5.063, "c_over_a": 1.557, "mean_u": 0.3906, "least_and_most_buckling_of_a_column_A": [0.19, 0.68], "volume_per_cation_site_A3": 23.18, "by_element": {"Al": {"coordination": 4.0, "bond_A": 1.907, "bader_charge_e": 2.49}, "Sc": {"coordination": 4.0, "bond_A": 2.085, "bader_charge_e": 1.89}, "La": {"coordination": 4.0, "bond_A": 2.317, "bader_charge_e": 1.8}, "N": {"coordination": 3.7, "bond_A": 1.939, "bader_charge_e": -2.31}}}, "gap_eV": {"r²SCAN+rVV10": 3.37, "HSE06": 4.25}}, "uniform_reversal": {"by the layered hexagonal structure": {"motion": "Each buckled layer flattens, and buckles the other way.", "barrier_meV_per_formula_unit": {"r²SCAN+rVV10": 176.4, "r²SCAN": 185.6, "PBEsol": 131.6, "LDA": 128.5, "HSE06": 170.6}, "polarisation_uC_per_cm2": {"r²SCAN+rVV10": 115.0, "r²SCAN": 115.1, "PBEsol": 113.6, "LDA": 114.8}, "steepest_slope_as_a_field_there_and_back_MV_per_cm": {"r²SCAN+rVV10": [20.9, 20.2], "r²SCAN": [22.0, 21.6], "PBEsol": [16.5, 15.8], "LDA": [16.4, 15.7]}, "reversed_state's_energy_meV_per_formula_unit": {"r²SCAN+rVV10": 12.2, "r²SCAN": 11.7, "PBEsol": 10.7, "LDA": 11.7}, "r²SCAN+rVV10": {"anions'_mean_travel_against_the_cations_A": 1.117, "effective_charge_of_an_anion_over_that_travel_e": -2.98, "images": {"charge_switched_uC_per_cm2": [0.0, 7.0, 16.6, 30.6, 51.0, 80.0, 120.1, 155.0, 181.7, 200.6, 213.8, 223.3, 230.1], "energy_meV_per_formula_unit": [0.0, 9.6, 36.4, 78.3, 126.4, 164.0, 175.9, 164.4, 128.9, 85.2, 47.1, 21.4, 12.2], "largest_force_left_eV_per_A": 0.05}}, "top": {"r²SCAN+rVV10": {"a_A": 3.43, "c_A": 4.354, "c_over_a": 1.269, "mean_u": 0.5051, "least_and_most_buckling_of_a_column_A": [-0.03, -0.01], "volume_per_cation_site_A3": 22.18, "by_element": {"Al": {"coordination": 4.3, "bond_A": 1.969, "bader_charge_e": 2.5}, "Sc": {"coordination": 4.8, "bond_A": 2.111, "bader_charge_e": 1.88}, "La": {"coordination": 4.9, "bond_A": 2.305, "bader_charge_e": 1.77}, "N": {"coordination": 4.3, "bond_A": 2.003, "bader_charge_e": -2.32}}}, "gap_eV": {"r²SCAN+rVV10": 2.07, "HSE06": 2.93}}}}, "lowest_free_path_found": {"search": "PET-MAD relaxed 10 paths, towards 1 reversed state. The one that was kept, by its r²SCAN+rVV10 top, began as the route by the layered hexagonal structure, taken by single columns. It has 21 high summits in PET-MAD, of which r²SCAN+rVV10 refined 1.", "barrier_meV_per_formula_unit": {"r²SCAN+rVV10": 70.0, "r²SCAN": 66.2, "PBEsol": 68.2, "LDA": 71.2, "HSE06": 65.3}, "r²SCAN+rVV10": {"barrier_eV_per_cell": 3.36, "barrier_over_the_lowest_uniform_one": 0.4, "columns_at_the_top": {"under a fifth of the way": 10, "on their way": 1, "over four fifths of the way": 13}}, "top": {"r²SCAN+rVV10": {"a_A": 3.259, "c_A": 5.137, "c_over_a": 1.576, "mean_u": 0.5126, "least_and_most_buckling_of_a_column_A": [-0.72, 0.7], "volume_per_cation_site_A3": 23.63, "by_element": {"Al": {"coordination": 3.9, "bond_A": 1.899, "bader_charge_e": 2.49}, "Sc": {"coordination": 4.1, "bond_A": 2.093, "bader_charge_e": 1.89}, "La": {"coordination": 4.1, "bond_A": 2.343, "bader_charge_e": 1.82}, "N": {"coordination": 3.6, "bond_A": 1.934, "bader_charge_e": -2.31}}}, "gap_eV": {"r²SCAN+rVV10": 3.16, "HSE06": 3.97}}}, "changes": {"from": "AlN with Sc on 25% of the cation sites, stress-free", "the barrier to uniform reversal by the layered hexagonal structure, in meV per formula unit": {"r²SCAN+rVV10": 59.0, "r²SCAN": 58.8, "PBEsol": 46.2, "LDA": 48.7, "HSE06": 55.3, "methods_agree_on_the_sign": "yes"}, "the barrier on the lowest free path found, in meV per formula unit": {"r²SCAN+rVV10": -5.2, "r²SCAN": -7.0, "PBEsol": -3.2, "LDA": -2.2, "HSE06": -7.0, "methods_agree_on_the_sign": "yes"}, "the polarisation that reverses by the layered hexagonal structure, in μC/cm²": {"r²SCAN+rVV10": -1.9, "r²SCAN": -2.2, "PBEsol": -2.0, "LDA": -1.8, "methods_agree_on_the_sign": "yes"}}, "r²SCAN+rVV10_structure_at_the_top_by_the_layered_hexagonal_structure": {"cell_A": [[10.29, 0.0, 0.0], [0.0, 11.882, 0.0], [0.0, 0.0, 8.709]], "fractional_positions": {"Al": "0.9988 0.0019 0.9701; 0.1589 0.2492 0.9730; 0.0045 0.1599 0.2249; 0.1673 0.4033 0.2158; 0.9990 0.9992 0.4732; 0.1595 0.2489 0.4692; 0.0003 0.1578 0.7182; 0.1611 0.4123 0.7258; 0.0020 0.4940 0.9656; 0.1662 0.9269 0.2260; 0.0013 0.4947 0.4761; 0.1692 0.7578 0.4803; 0.9995 0.6672 0.7186; 0.1635 0.9215 0.7171; 0.3324 0.1733 0.2225; 0.4983 0.4139 0.2219; 0.5076 0.2498 0.4679; 0.3302 0.4944 0.9732; 0.5030 0.7512 0.9654; 0.5017 0.9219 0.2245; 0.5031 0.7559 0.4772; 0.5023 0.9185 0.7188; 0.8392 0.2375 0.9823; 0.6674 0.1601 0.2297; 0.6693 0.9967 0.4709; 0.8355 0.2304 0.4615; 0.6700 0.1536 0.7143; 0.6587 0.5108 0.9848; 0.8310 0.7545 0.9538; 0.8356 0.9270 0.2276; 0.6631 0.5071 0.4575; 0.8299 0.7580 0.4882; 0.6660 0.6789 0.7189; 0.8374 0.9216 0.7158", "Sc": "0.1655 0.7567 0.9616; 0.3316 0.0027 0.9729; 0.5087 0.2517 0.9781; 0.3350 0.0028 0.4700; 0.3310 0.1751 0.7198; 0.5014 0.4190 0.7214; 0.3395 0.6689 0.2215; 0.3260 0.4911 0.4673; 0.3377 0.6651 0.7201; 0.6726 0.9942 0.9723; 0.8312 0.4047 0.2231; 0.6642 0.6796 0.2237", "La": "0.9979 0.6675 0.2231; 0.8220 0.4053 0.7209", "N": "0.0007 0.0002 0.2265; 0.1649 0.2437 0.2231; 0.0038 0.1605 0.4688; 0.1521 0.4061 0.4752; 0.0029 0.9993 0.7215; 0.1474 0.2522 0.7249; 0.0007 0.1635 0.9793; 0.1642 0.4122 0.9721; 0.0115 0.4765 0.2229; 0.1845 0.7727 0.2306; 0.9998 0.6673 0.4971; 0.1569 0.9180 0.4752; 0.0169 0.5067 0.7241; 0.1613 0.7603 0.7181; 0.9857 0.6610 0.9490; 0.1558 0.9267 0.9731; 0.3350 0.0086 0.2254; 0.5042 0.2476 0.2309; 0.3327 0.1832 0.4698; 0.5118 0.4124 0.4659; 0.3337 0.9955 0.7220; 0.5198 0.2428 0.7183; 0.3244 0.1789 0.9777; 0.5000 0.4261 0.9820; 0.3285 0.4835 0.2188; 0.4983 0.7667 0.2275; 0.3356 0.6738 0.4763; 0.5105 0.9156 0.4734; 0.3206 0.4887 0.7279; 0.5091 0.7612 0.7207; 0.3438 0.6604 0.9721; 0.4989 0.9079 0.9749; 0.6675 0.9998 0.2310; 0.8360 0.2286 0.2330; 0.6662 0.1601 0.4671; 0.8292 0.4222 0.4597; 0.6666 0.9949 0.7172; 0.8344 0.2122 0.7166; 0.6806 0.1659 0.9812; 0.8333 0.4102 0.9864; 0.6534 0.5018 0.2193; 0.8209 0.7760 0.2301; 0.6666 0.6714 0.4791; 0.8356 0.9225 0.4806; 0.6488 0.5267 0.7285; 0.8310 0.7578 0.7166; 0.6684 0.6752 0.9683; 0.8480 0.9129 0.9682"}}, "run_times": ["one route's r²SCAN+rVV10 relaxations and elastic bands in our DFT code, with starts and steps from PET-MAD (96 atoms): 834 s on 8 vCPUs (AMD EPYC).", "a search for paths with PET-MAD, and its r²SCAN+rVV10 saddles in our DFT code, 2 runs (96 atoms): 3,354 to 7,196 s each on 16 vCPUs (AMD EPYC).", "r²SCAN+rVV10 single points in our DFT code, with a search for lower electronic states and Bader charges (96 atoms): 533 s on 16 vCPUs (AMD EPYC).", "the phases, bands and saddle relaxed again in r²SCAN, in our DFT code, with steps from PET-MAD (96 atoms): 887 s on 8 vCPUs (AMD EPYC).", "r²SCAN single points in our DFT code, with a search for lower electronic states (96 atoms): 138 s on 16 vCPUs (AMD EPYC).", "the phases, bands and saddle relaxed again in PBEsol, in our DFT code, with steps from PET-MAD (96 atoms): 776 s on 8 vCPUs (AMD EPYC).", "PBEsol single points in our DFT code, with a search for lower electronic states (96 atoms): 62 s on 16 vCPUs (AMD EPYC).", "the phases, bands and saddle relaxed again in LDA, in our DFT code, with steps from PET-MAD (96 atoms): 491 s on 8 vCPUs (AMD EPYC).", "LDA single points in our DFT code, with a search for lower electronic states (96 atoms): 55 s on 16 vCPUs (AMD EPYC).", "HSE06 single points in our DFT code, with a search for lower electronic states (96 atoms): 52 s on one H200.", "r²SCAN+rVV10 single points in our DFT code, with a search for lower electronic states and Berry phases (96 atoms): 395 s on 16 vCPUs (AMD EPYC).", "r²SCAN single points in our DFT code, with a search for lower electronic states and Berry phases (96 atoms): 294 s on 16 vCPUs (Intel Xeon).", "PBEsol single points in our DFT code, with a search for lower electronic states and Berry phases (96 atoms): 83 s on 16 vCPUs (AMD EPYC).", "LDA single points in our DFT code, with a search for lower electronic states and Berry phases (96 atoms): 94 s on 16 vCPUs (AMD EPYC)."]}